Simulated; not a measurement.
{"material": "amorphous SiO₂/largely crystalline HfO₂ with an oxide layer of 75% P and 25% Ge", "family": "dipole layers between amorphous silica and largely crystalline hafnia", "design": {"dopant": "P", "codopant": "Ge", "share": 25}, "added_cations_1e14_per_cm2": {"Ge": 1.81, "P": 5.44}, "method": "Learned potentials made this structure. NEP89 quenched the two films, and PET-MAD relaxed them, and then, with every mass set to 25 u, melted the middle of the stack at 5000 K, held it at 3200 K for 4.5 ps, cooled it to 1400 K in 9 ps and then to 100 K, and relaxed it. r²SCAN at 500 eV (PAW, Γ point, dipole correction) then relaxed it for up to 12 steps, towards 0.12 eV/Å. Atoms tagged 0 stayed where the potentials put them, and those tagged 2 moved as one body. The undoped stacks' and crystalline oxides' values were calculated beforehand in the DFT code, with the same PAW files. A threshold shift is the vacuum step of a blank, which is the same stack with a layer of HfO₂, less this stack's. In trials with P alone, no chain of bonds joined the silica to the hafnia in 3 of 16 cells. The shift of such a cell is that of two separate faces with the oxide between them, and not of a bonded gate stack.", "check_against_measurements": "This method missed its check: for six elements, differences between mean shifts were 0.32 V off, where 0.25 was allowed and predicting no change gives 0.44. That supports a large change's direction, and not its size. The other quantities are unchecked. No measured shift was compared for Ge. No measured shift was compared for P.", "limits": "There is no silicon channel, gate metal or fixed charge, and the layer was put at the interface by hand. The potentials have no explicit long-range electrostatics. PET-MAD's energies favour large dipoles more than r²SCAN's do, so it probably exaggerates differences between layers. The slab's free faces can set its gap. The melt's height is fixed by an assumed volume for each oxide, which the added thickness mostly repeats.", "note": "This is one small glass. Its step scatters from glass to glass by 0.6 to 1.2 V, depending on the layer, so only the mean of many is a prediction. A state's shares are as the DFT code divides it among the atoms, and another division would give other shares.", "zero_of_the_shifts": "The blank only adds HfO₂ to HfO₂, which should shift nothing, yet its vacuum step lies 0.26 ± 0.05 V from that of the stack with no layer, for an unknown cause. So the zero of these shifts is unsure by about that much, and those from the blank were mostly more negative than the measured ones. This layer's mean shift is negative from the blank and positive from the stack with no layer, so the calculation doesn't show which way it moves a threshold.", "threshold_shift_of_all_cells_V": {"mean": -0.185, "standard_error": 0.107, "cells": 119, "mean_from_the_stack_with_no_layer": 0.08}, "r2SCAN": {"vacuum_step_hafnia_less_silica_eV": -0.474, "slab_gap_eV": 3.818, "highest_filled_state_shares": {"O": 0.95, "Si": 0.0, "Hf": 0.05, "P": 0.0, "Ge": 0.0}, "lowest_empty_state_shares": {"O": 0.44, "Si": 0.0, "Hf": 0.55, "P": 0.01, "Ge": 0.0}, "threshold_shift_V": -1.152, "largest_force_left_eV_per_angstrom": 0.119, "dopants": {"Ge": {"effective_coordination_number": 3.96, "oxygen_bond_angstrom": 1.737, "share_of_its_oxygens_on_Si": 0.62, "share_of_its_oxygens_on_Hf": 0.25}, "P": {"effective_coordination_number": 3.84, "oxygen_bond_angstrom": 1.533, "share_of_its_oxygens_on_Si": 0.13, "share_of_its_oxygens_on_Hf": 0.74}}, "Si_O_Si_bridges": 43, "oxygens_on_one_Si": 10, "O_O_bonds": 0}, "structure_from_the_learned_potentials": {"cell_angstrom": [10.5, 10.5, 30.0], "elements": "O Si O O O O O O O O O O O Si Si Si O O Si Si O O O O Si Si O Si Si O Si O Si O O O O Si O Si Si O O O Si O O O O O Si O O O O O O O Si O Si O Si O O Si Si Si Si O O O O Hf O O O Hf O O O Hf O O Hf O O Hf Hf O O Hf O O O O Hf O O O O Hf Hf O Hf O Hf Hf O Hf O O O Hf O O Hf O O Hf O O O Hf Hf O Hf O O O O Hf Hf O O Hf O O O O O Hf O O P O Ge O O O O O O P O P O O P O O O Ge O O O O O O P P", "tags": "100110001110111100110010000011100110110001111101011010011110000111001100121121222111221122211111122121222221211212221121221121112212211221112221111111111111111111111111111", "positions_angstrom": [[7.807, 6.705, 11.811], [8.002, 7.991, 6.015], [7.133, 3.147, 7.386], [7.976, 6.427, 9.264], [1.18, 6.388, 10.533], [8.863, 3.274, 5.478], [6.727, 7.056, 5.628], [1.797, 2.548, 8.465], [10.272, 7.565, 12.358], [4.045, 7.734, 15.035], [2.861, 8.108, 9.503], [3.029, 1.208, 6.551], [10.28, 0.051, 12.575], [8.717, 0.07, 12.965], [10.324, 3.651, 11.651], [4.844, 8.824, 14.016], [7.755, 9.486, 5.353], [6.931, 1.698, 5.129], [4.79, 5.083, 11.403], [3.72, 10.449, 11.866], [6.109, 5.636, 7.761], [7.339, 0.576, 7.489], [0.18, 3.721, 10.067], [2.779, 5.827, 8.366], [5.842, 5.8, 6.174], [6.678, 1.872, 8.256], [9.803, 2.257, 7.934], [6.895, 0.259, 5.93], [4.321, 8.779, 9.384], [2.145, 6.807, 13.036], [0.858, 6.414, 12.12], [10.271, 7.116, 8.146], [10.006, 3.238, 6.615], [2.189, 0.279, 11.538], [4.089, 3.633, 11.666], [5.298, 10.439, 5.933], [5.943, 5.141, 10.273], [7.516, 2.349, 11.338], [10.113, 4.796, 7.061], [2.876, 5.554, 6.767], [8.895, 7.682, 8.804], [7.094, 2.141, 9.792], [8.734, 3.348, 11.669], [4.499, 9.655, 10.716], [8.849, 7.939, 11.731], [0.706, 2.436, 12.282], [8.03, 8.326, 7.599], [3.644, 6.042, 10.871], [1.516, 6.285, 6.182], [8.343, 0.404, 14.504], [0.745, 0.946, 11.643], [4.183, 9.732, 8.098], [7.882, 0.888, 11.884], [0.881, 2.665, 5.966], [4.234, 6.1, 6.043], [9.067, 8.508, 10.204], [3.731, 9.755, 13.32], [8.221, 9.026, 12.797], [2.585, 6.555, 9.777], [3.01, 3.944, 6.573], [10.464, 6.344, 6.722], [6.355, 4.455, 5.358], [4.367, 0.51, 7.136], [0.21, 4.976, 12.466], [0.186, 1.086, 10.113], [6.377, 6.268, 9.193], [2.219, 2.569, 6.885], [7.271, 3.165, 5.773], [0.354, 2.389, 9.16], [5.525, 7.672, 9.318], [9.401, 7.14, 5.716], [5.075, 1.674, 8.039], [9.045, 7.088, 19.034], [9.158, 10.079, 24.443], [6.11, 10.119, 19.049], [4.11, 9.682, 20.518], [5.658, 8.615, 23.05], [9.142, 6.137, 20.753], [2.158, 0.838, 22.863], [2.159, 3.364, 23.052], [7.409, 0.872, 24.819], [0.311, 8.401, 19.256], [7.3, 6.91, 14.598], [3.824, 0.882, 18.854], [7.408, 7.497, 23.34], [3.907, 6.123, 24.811], [7.335, 4.784, 20.625], [7.734, 8.743, 15.339], [2.159, 10.08, 24.445], [3.91, 8.931, 24.871], [9.156, 0.833, 22.86], [5.068, 7.339, 17.284], [5.878, 7.28, 19.099], [8.165, 9.983, 17.047], [10.489, 4.519, 17.608], [2.227, 3.792, 19.038], [8.879, 1.2, 16.31], [3.909, 0.873, 24.815], [2.159, 8.613, 23.052], [6.991, 7.827, 16.958], [5.659, 6.089, 22.858], [5.596, 6.262, 20.774], [3.908, 2.248, 23.344], [9.158, 3.358, 23.055], [5.659, 4.832, 24.44], [7.405, 3.683, 24.87], [3.907, 7.499, 23.342], [0.288, 3.112, 19.544], [7.407, 8.931, 24.866], [2.037, 5.312, 17.346], [3.766, 2.162, 21.119], [0.41, 3.68, 24.87], [8.758, 3.186, 19.407], [5.659, 10.082, 24.443], [9.16, 8.61, 23.052], [0.406, 6.121, 24.82], [7.658, 8.751, 18.725], [3.928, 5.782, 17.32], [9.162, 6.082, 22.859], [2.52, 0.511, 20.882], [2.153, 6.087, 22.861], [3.909, 3.682, 24.869], [3.788, 7.08, 21.216], [2.266, 5.766, 20.696], [0.408, 7.493, 23.345], [1.585, 6.339, 15.755], [4.072, 2.979, 19.328], [5.913, 9.527, 14.949], [0.409, 8.93, 24.871], [7.408, 6.124, 24.811], [0.272, 4.764, 20.676], [2.158, 4.831, 24.443], [7.407, 2.245, 23.345], [0.364, 7.299, 21.131], [4.231, 4.792, 20.284], [0.409, 2.245, 23.344], [5.658, 3.365, 23.049], [7.432, 7.267, 21.223], [9.244, 9.583, 19.453], [0.88, 1.884, 20.897], [5.661, 0.839, 22.863], [9.159, 4.83, 24.443], [0.406, 0.87, 24.815], [1.469, 9.793, 19.871], [6.26, 3.417, 17.343], [6.29, 3.115, 19.098], [6.586, 6.698, 13.068], [4.785, 3.021, 17.334], [0.147, 0.204, 15.884], [0.701, 8.672, 17.269], [1.639, 9.004, 14.937], [9.75, 8.429, 15.252], [6.343, 2.931, 12.292], [0.241, 3.314, 16.637], [1.692, 3.52, 16.232], [4.836, 2.632, 12.649], [5.444, 5.419, 12.84], [7.226, 2.341, 16.843], [7.458, 3.301, 20.161], [6.613, 4.83, 17.125], [4.137, 9.01, 17.995], [5.505, 8.05, 12.768], [2.321, 7.4, 14.658], [4.499, 2.686, 14.057], [4.61, 1.292, 11.901], [1.735, 6.579, 18.972], [9.738, 3.013, 15.539], [7.266, 2.282, 21.208], [10.494, 2.098, 17.648], [0.405, 9.211, 15.877], [4.58, 10.019, 19.102]]}, "structure_after_r2SCAN": {"cell_angstrom": [10.5, 10.5, 30.0], "elements": "O Si O O O O O O O O O O O Si Si Si O O Si Si O O O O Si Si O Si Si O Si O Si O O O O Si O Si Si O O O Si O O O O O Si O O O O O O O Si O Si O Si O O Si Si Si Si O O O O Hf O O O Hf O O O Hf O O Hf O O Hf Hf O O Hf O O O O Hf O O O O Hf Hf O Hf O Hf Hf O Hf O O O Hf O O Hf O O Hf O O O Hf Hf O Hf O O O O Hf Hf O O Hf O O O O O Hf O O P O Ge O O O O O O P O P O O P O O O Ge O O O O O O P P", "tags": "100110001110111100110010000011100110110001111101011010011110000111001100121121222111221122211111122121222221211212221121221121112212211221112221111111111111111111111111111", "positions_angstrom": [[7.722, 6.756, 11.794], [8.002, 7.991, 6.015], [7.133, 3.147, 7.386], [7.972, 6.426, 9.259], [1.149, 6.434, 10.535], [8.863, 3.274, 5.478], [6.727, 7.056, 5.628], [1.797, 2.548, 8.465], [10.204, 7.578, 12.353], [4.007, 7.681, 15.062], [2.846, 8.108, 9.491], [3.029, 1.208, 6.551], [10.288, 0.051, 12.622], [8.721, 0.074, 13.022], [10.29, 3.691, 11.628], [4.779, 8.802, 14.069], [7.755, 9.486, 5.353], [6.931, 1.698, 5.129], [4.759, 5.069, 11.381], [3.708, 10.458, 11.922], [6.109, 5.636, 7.761], [7.339, 0.576, 7.489], [0.199, 3.734, 10.056], [2.779, 5.827, 8.366], [5.842, 5.8, 6.174], [6.678, 1.872, 8.256], [9.803, 2.257, 7.934], [6.895, 0.259, 5.93], [4.304, 8.789, 9.397], [2.083, 6.822, 13.058], [0.812, 6.448, 12.121], [10.271, 7.116, 8.146], [10.006, 3.238, 6.615], [2.2, 0.382, 11.59], [4.103, 3.589, 11.611], [5.298, 10.439, 5.933], [5.912, 5.146, 10.255], [7.513, 2.376, 11.342], [10.113, 4.796, 7.061], [2.876, 5.554, 6.767], [8.895, 7.682, 8.804], [7.079, 2.112, 9.802], [8.695, 3.433, 11.594], [4.44, 9.658, 10.74], [8.788, 7.968, 11.723], [0.621, 2.469, 12.306], [8.03, 8.326, 7.599], [3.595, 6.019, 10.875], [1.516, 6.285, 6.182], [8.348, 0.35, 14.572], [0.722, 0.976, 11.684], [4.183, 9.732, 8.098], [7.937, 0.96, 11.953], [0.881, 2.665, 5.966], [4.234, 6.1, 6.043], [9.036, 8.524, 10.194], [3.673, 9.748, 13.368], [8.177, 9.06, 12.782], [2.558, 6.56, 9.776], [3.01, 3.944, 6.573], [10.464, 6.344, 6.722], [6.355, 4.455, 5.358], [4.367, 0.51, 7.136], [0.169, 5.007, 12.45], [0.189, 1.102, 10.138], [6.367, 6.281, 9.193], [2.219, 2.569, 6.885], [7.271, 3.165, 5.773], [0.355, 2.392, 9.164], [5.516, 7.687, 9.331], [9.401, 7.14, 5.716], [5.075, 1.674, 8.039], [9.008, 6.922, 19.151], [9.121, 9.873, 24.562], [6.101, 9.931, 19.178], [4.087, 9.529, 20.62], [5.62, 8.41, 23.169], [9.109, 5.967, 20.871], [2.12, 0.632, 22.982], [2.121, 3.158, 23.17], [7.371, 0.666, 24.938], [0.296, 8.211, 19.351], [7.218, 6.89, 14.606], [3.852, 0.715, 18.913], [7.37, 7.291, 23.459], [3.869, 5.917, 24.93], [7.319, 4.591, 20.739], [7.662, 8.687, 15.419], [2.121, 9.875, 24.564], [3.872, 8.725, 24.99], [9.119, 0.627, 22.979], [5.088, 7.155, 17.417], [5.882, 7.08, 19.206], [8.123, 9.894, 17.135], [10.453, 4.398, 17.691], [2.198, 3.639, 19.129], [8.845, 1.102, 16.413], [3.871, 0.667, 24.934], [2.121, 8.408, 23.171], [6.973, 7.73, 17.03], [5.621, 5.884, 22.977], [5.564, 6.078, 20.896], [3.87, 2.042, 23.463], [9.12, 3.153, 23.174], [5.621, 4.626, 24.559], [7.368, 3.477, 24.989], [3.869, 7.293, 23.46], [0.274, 2.947, 19.637], [7.37, 8.725, 24.985], [2.016, 5.18, 17.407], [3.717, 1.964, 21.22], [0.372, 3.474, 24.989], [8.733, 2.976, 19.518], [5.622, 9.876, 24.562], [9.122, 8.404, 23.171], [0.368, 5.915, 24.939], [7.655, 8.597, 18.83], [3.89, 5.648, 17.414], [9.124, 5.876, 22.978], [2.468, 0.313, 21.015], [2.115, 5.881, 22.98], [3.871, 3.476, 24.988], [3.757, 6.892, 21.323], [2.235, 5.59, 20.8], [0.37, 7.288, 23.464], [1.604, 6.183, 15.78], [4.025, 2.795, 19.439], [5.878, 9.497, 14.978], [0.371, 8.724, 24.99], [7.37, 5.918, 24.93], [0.231, 4.58, 20.776], [2.12, 4.625, 24.562], [7.369, 2.04, 23.464], [0.337, 7.114, 21.237], [4.199, 4.609, 20.399], [0.371, 2.039, 23.463], [5.62, 3.159, 23.168], [7.396, 7.07, 21.341], [9.246, 9.423, 19.531], [0.862, 1.683, 20.955], [5.623, 0.633, 22.982], [9.121, 4.624, 24.562], [0.368, 0.664, 24.934], [1.481, 9.579, 19.952], [6.224, 3.305, 17.486], [6.258, 2.939, 19.218], [6.518, 6.712, 13.066], [4.752, 2.917, 17.442], [0.105, 0.062, 16.025], [0.616, 8.464, 17.339], [1.587, 8.885, 15.044], [9.678, 8.334, 15.298], [6.346, 2.951, 12.305], [0.204, 3.195, 16.726], [1.662, 3.375, 16.337], [4.843, 2.643, 12.653], [5.396, 5.417, 12.819], [7.192, 2.254, 16.946], [7.436, 3.11, 20.276], [6.577, 4.727, 17.323], [4.141, 8.822, 18.11], [5.43, 8.055, 12.794], [2.294, 7.306, 14.714], [4.468, 2.766, 14.046], [4.67, 1.254, 11.984], [1.701, 6.398, 19.068], [9.72, 2.905, 15.614], [7.227, 2.093, 21.321], [10.446, 1.975, 17.727], [0.341, 9.069, 15.969], [4.568, 9.851, 19.206]]}, "run_times": ["melt and quench of 2 cells with the learned potential PET-MAD, 64 runs (171 atoms): 2,592 to 8,457 s each on 4 vCPUs (AMD EPYC, Intel Xeon).", "r²SCAN relaxation, 127 runs (171 atoms): 116 to 1,870 s each on 16 vCPUs (AMD EPYC, Intel Xeon).", "HSE06 single point, 4 runs (171 atoms): 499 to 594 s each on 16 vCPUs (AMD EPYC)."]}